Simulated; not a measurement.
{"material": "bilayer YTe₃", "family": "van der Waals bilayers", "design": {"layer": "YTe3"}, "joint": "bilayer YTe₃", "method": "Two layers in vacuum, at 0 K, with their atoms and lattice relaxed in r²SCAN+rVV10 (PAW, 500 eV, and 700 eV for the lattice). They are also pressed up to 1.2 Å closer and relaxed again, and the lower minimum is kept. Stiffnesses are those between the layers' centres of mass, with each plane of atoms free to move as a whole, and that for shear is the mean of two directions. The parted layers keep the joint's lattice. Where a crystal has two unlike gaps that alternate, only one is calculated. Band gaps are found on a k-mesh, where any spin–orbit shift is r²SCAN's, and any shift to HSE06 is interpolated from a mesh that may be coarser. Energies and forces have no spin–orbit coupling or dipole correction. No other stacking, magnetic order or charge-density wave is sought.", "check_against_measurements": {"summary": "Against the shear modes of few-layer graphene, hBN and 18 stacks of chalcogenides, measured by Raman scattering or pump and probe, the mean shear stiffness was 38% off in a change between two of them, and it met the check's bar only without Bi₂Te₃ (Zhao et al., 2014), which had been set aside beforehand. It was too low in every case, and by 26 to 62% in the tellurides, among them MnBi₂Te₄ (Bartram et al., 2022), the only magnet or ternary, and one crystal's softer direction was threefold off (Froehlicher et al., 2017). Against breathing modes the normal stiffness was too low in 17 of 20 crystals, and most of its error is from Bi₂Te₃ and MnBi₂Te₄, whose measurements others contradict. The gap was 0.15 Å wider on average than 26 bulk crystals' (Crystallography Open Database), or 0.08 Å without the four whose outermost atoms are pnictogens. The work of separation missed its bar, and at 0.19 J/m² off in a change did no better than predicting none.", "properties": {"shear stiffness": {"bar": "met", "least_change_taken_as_resolved": "40%"}, "normal stiffness": {"bar": "missed, with an error in a change of 76% on all 20 crystals, against a bar of 28%, and 104% for predicting no change", "least_change_taken_as_resolved": "80%"}, "gap between the layers": {"bar": "missed, with an error in a change of 0.33 Å, against a bar of 0.15, and 0.64 for predicting no change", "least_change_taken_as_resolved": "0.35 Å"}}, "failed": {"work of separation": "an error in a change of 0.19 J/m², against a bar of 0.10 and 0.19 for predicting no change"}}, "start": "The layers began as they lie in a library's structure of the crystal, which a learned potential had relaxed. Their gap began at 3.99 Å. Once relaxed, they were pressed 1.2 Å closer and relaxed again, which led to the same energy, within 0.002 J/m².", "spins": "The calculation has no spin polarisation.", "k_mesh": [13, 13], "values": {"normal_stiffness_GPa_per_nm": 53.3, "breathing_mode_per_cm": 18.7, "breathing_mode_share_of_rigid_motion": 0.97, "shear_stiffness_GPa_per_nm": 14.5, "shear_modes_per_cm": [9.7, 9.7], "gap_between_outermost_nuclei_angstrom": 3.733, "nearest_atoms": "Te–Te", "nearest_distance_angstrom": 4.31, "work_of_separation_J_per_m2": 0.375, "rigid_pull_angstrom_and_J_per_m2": [[-0.35, 0.0599], [-0.17, 0.0117], [0.01, 0.0], [0.19, 0.0102], [0.37, 0.0325], [0.55, 0.0607], [0.73, 0.0909], [0.91, 0.1207], [1.09, 0.1486]], "one_layer_as_it_lies_in_the_joint": {"method": "r²SCAN+rVV10 without spin–orbit coupling", "band_gap_eV": 0}, "bilayer": {"method": "r²SCAN+rVV10 without spin–orbit coupling", "band_gap_eV": 0}}, "structure_before_relaxing": {"lattice_angstrom": [[4.3372, 0.0, 0.0], [0.0, 4.3384, 0.0], [0.0, 0.0, 37.8]], "symbols": ["Y", "Te", "Te", "Te", "Te", "Y", "Te", "Te", "Y", "Te", "Te", "Te", "Te", "Y", "Te", "Te"], "positions_angstrom": [[2.169, 3.254, 10.243], [2.169, 1.085, 7.712], [2.169, 3.254, 13.448], [0.0, 3.254, 7.712], [0.0, 1.085, 11.171], [0.0, 1.085, 14.376], [2.169, 1.085, 16.906], [0.0, 3.254, 16.906], [0.0, 3.254, 23.424], [0.0, 1.085, 20.894], [0.0, 3.254, 26.629], [2.169, 3.254, 20.894], [2.169, 1.085, 24.352], [2.169, 1.085, 27.557], [0.0, 1.085, 30.088], [2.169, 3.254, 30.088]], "layer": [0, 0, 0, 0, 0, 0, 0, 0, 1, 1, 1, 1, 1, 1, 1, 1]}, "structure": {"lattice_angstrom": [[4.3174, 0.0, 0.0], [0.0, 4.3178, 0.0], [0.0, 0.0, 37.8]], "symbols": ["Y", "Te", "Te", "Te", "Te", "Y", "Te", "Te", "Y", "Te", "Te", "Te", "Te", "Y", "Te", "Te"], "positions_angstrom": [[2.159, 3.238, 10.408], [2.159, 1.079, 7.9], [2.159, 3.238, 13.599], [0.0, 3.238, 7.9], [0.0, 1.079, 11.326], [0.0, 1.079, 14.517], [2.159, 1.079, 17.027], [0.0, 3.238, 17.029], [0.0, 3.238, 23.273], [0.0, 1.079, 20.761], [0.0, 3.238, 26.464], [2.159, 3.238, 20.763], [2.159, 1.079, 24.191], [2.159, 1.079, 27.382], [0.0, 1.079, 29.89], [2.159, 3.238, 29.89]], "layer": [0, 0, 0, 0, 0, 0, 0, 0, 1, 1, 1, 1, 1, 1, 1, 1]}, "run_times": ["r²SCAN+rVV10 relaxation of the lattice in the DFT code, 2 runs (16 atoms): 169 to 292 s each on 16 vCPUs (AMD EPYC).", "r²SCAN+rVV10 relaxation, 3 runs (8 to 16 atoms): 21 to 35 s each on 16 vCPUs (AMD EPYC).", "r²SCAN+rVV10 single points, 9 runs (16 atoms): 116 to 502 s each on 16 vCPUs (AMD EPYC, Intel Xeon).", "r²SCAN+rVV10 band edges, 2 runs (8 to 16 atoms): 14 to 23 s each on 16 vCPUs (AMD EPYC)."]}